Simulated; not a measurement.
{"formula": "YI2F", "space_group": "Immm", "property": "Bader charges", "method": {"name": "r²SCAN+rVV10, with Bader's analysis of the density", "program": "our DFT code", "known_error": "In our tests on over 100 crystals, our DFT code's and VASP's mean charges of an element differed by 0.01 e in the median, and by about 0.3 e at most, in perchlorates, where our DFT code's match a calculation with all the electrons."}, "notes": ["A Bader charge is not an oxidation state: in a salt it's usually smaller, and in an alloy it also counts how the atoms share the space.", "Our own script averages the atoms' charges, and gives any maximum of the density on a bond between two like atoms of a non-metal or metalloid to those atoms.", "The values leave out spin–orbit coupling.", "The remaining notes are on the crystal's structure and ground state.", "The gap of a halide in r²SCAN+rVV10 is typically 25 to 35% too narrow, by our tests.", "With spin–orbit coupling a gap in r²SCAN+rVV10 is usually too narrow, so it needn't be nearer the real one than the gap without."], "structure": {"cell": {"a": 4.318, "b": 4.319, "c": 14.493}, "sites": [["Y", "2a", 0, 0, 0], ["I", "4j", 0.5, 0, 0.1472], ["F", "2d", 0.5, 0, 0.5]], "relaxed_in": "r²SCAN+rVV10", "starting_structure": "a calculated one from the Alexandria database"}, "values": {"mean_charges_e": {"Y": 2.15, "I": -0.66, "F": -0.82}, "mean_basin_volumes_Å3": {"Y": 14.7, "I": 51.4, "F": 17.5}}, "ground_state": {"method": "r²SCAN+rVV10", "program": "our DFT code", "energy_above_hull_meV_per_atom": 46, "magnetic_order": "none"}, "run_times": {"this_property": ["Our DFT code, r²SCAN+rVV10 single point with Bader charges (4 atoms, 288 k-points): 19 s on 4 vCPUs (Intel Xeon)."]}}